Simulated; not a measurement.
{"formula": "C16H12FNO5S", "space_group": "P-1", "property": "band gap", "method": {"name": "HSE06, without phonons or spin–orbit coupling, but for the values that name the coupling", "program": "dft", "known_error": "In our tests on crystals of molecules or rare-gas atoms, HSE06's gap was 2 to 4.6 eV narrower than our G₀W₀'s and 3.8 narrower than one measured band gap, though 0.3 above one edge of absorption."}, "notes": ["HSE06's band edges were sought on its k-mesh, at points where the ground state's bands lie at or near their edges, and where its own levels pointed to a narrower gap. So a place that symmetry doesn't fix is usually taken from those bands, and is only rough.", "Coordinates of k are in the reciprocal axes of the conventional cell."], "caution": "The crystal's structure or ground state is in some doubt; see the notes after the results.", "structure": {"cell": {"a": 7.941, "b": 8.875, "c": 11.246, "alpha": 91.39, "beta": 71.61, "gamma": 80.84}, "sites": [["C", "2i", 0.0593, 0.2587, 0.3914], ["C", "2i", -0.0232, 0.3565, 0.862], ["C", "2i", 0.0452, 0.4383, 0.7577], ["C", "2i", 0.194, 0.6873, 0.1155], ["C", "2i", 0.1636, 0.1192, 0.4246], ["C", "2i", 0.0784, 0.3195, 0.9421], ["C", "2i", 0.2045, 0.9809, 0.3517], ["C", "2i", 0.2117, 0.1256, 0.5334], ["C", "2i", 0.2104, 0.4844, 0.7328], ["C", "2i", 0.2888, 0.8493, 0.3884], ["C", "2i", 0.244, 0.3657, 0.9175], ["C", "2i", 0.2572, 0.9507, 0.7839], ["C", "2i", 0.2931, 0.9948, 0.5712], ["C", "2i", 0.3303, 0.8574, 0.4984], ["C", "2i", 0.3088, 0.4486, 0.8143], ["C", "2i", 0.3473, 0.9627, 0.8807], ["H", "2i", 0.0047, 0.7704, 0.6769], ["H", "2i", 0.0416, 0.6777, 0.5256], ["H", "2i", 0.0251, 0.2564, 0.023], ["H", "2i", 0.168, 0.9751, 0.2668], ["H", "2i", 0.1871, 0.2324, 0.5893], ["H", "2i", 0.2634, 0.5429, 0.6493], ["H", "2i", 0.3223, 0.7408, 0.3329], ["H", "2i", 0.2466, -0.0182, 0.9737], ["H", "2i", 0.3236, 0.3377, 0.9788], ["H", "2i", 0.4354, 0.8532, 0.8767], ["H", "2i", 0.4381, 0.4847, 0.7964], ["H", "2i", 0.5707, -0.0521, 0.1368], ["O", "2i", -0.0473, 0.4561, 0.6711], ["O", "2i", 0.1211, 0.8995, 0.796], ["O", "2i", 0.2982, 0.3449, 0.1935], ["O", "2i", 0.2868, 0.4423, 0.4054], ["O", "2i", 0.3512, 1.0046, 0.6746], ["N", "2i", 0.3332, 0.7229, 0.0981], ["S", "2i", 0.1983, 0.3933, 0.3224], ["F", "2i", 0.4104, 0.7316, 0.5362]], "relaxed_in": "r²SCAN+rVV10", "starting_structure": "a measured one from the Crystallography Open Database"}, "values": {"band_gap_eV": 4.44, "gap_type": "indirect", "valence_top_at": "zone-boundary point k = (0, 0.5, 0)", "conduction_bottom_at": "zone-boundary point k = (0.5, 0, 0.5)", "least_direct_gap_eV": 4.48, "least_direct_gap_at": "near k = (0.33, −0.04, 0.4)", "band_gap_with_spin_orbit_eV": 4.44}, "ground_state": {"method": "r²SCAN+rVV10", "program": "dft", "energy_above_hull_meV_per_atom": 297, "band_gap_eV": 3.62, "magnetic_order": "none"}, "notes_on_the_results": {"notes": ["Spin–orbit coupling doesn't change the gap in r²SCAN on this structure, and so is taken not to change HSE06's.", "The remaining notes are on the crystal's structure and ground state.", "The crystal's relaxation moved far from the starting structure.", "Its volume ends 5% smaller than in the measured structure from which it began. The calculation leaves out thermal and zero-point expansion."]}, "run_times": {"this_property": ["HSE06 single point with band energies (72 atoms, 12 k-points, bands at 7 k-points): 99 s on 32 vCPUs (Intel Xeon).", "r²SCAN single point, 2 runs (72 atoms): 15 s (60 k-points) and 17 s (18 k-points) on 16 vCPUs.", "r²SCAN single point with band energies, 2 runs (72 atoms, 18 k-points): 13 s (bands at 44 k-points) and 76 s (bands at 95 k-points) on 16 vCPUs.", "r²SCAN+SOC single point with band energies (72 atoms, 18 k-points, with a search for the band edges over many further k-points): 70 s on 16 vCPUs (Intel Xeon).", "Together these used 1.7 vCPU-hours.", "Of these, the runs added for a study of the band edges with spin–orbit coupling (methods run: r²SCAN, r²SCAN+SOC) used 51 vCPU-minutes.", "A calculation may also rest on runs that weren't added for it."]}}